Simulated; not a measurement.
{"property": "capture of carriers at a defect's level", "host": "α-Al₂O₃", "formula": "Al2O3", "space_group": "R-3c", "defect": "C on a site of Al next to Zr on a site of Al", "symbol": "C_Al–Zr_Al", "level": "(+2/+1)", "series": ["Capture at the levels of C_Al–Zr_Al in α-Al₂O₃", "Capture at the (+2/+1) level of C_Al in α-Al₂O₃, alone and with a neighbouring defect", "Capture at the (+2/+1) level of Zr_Al in α-Al₂O₃, alone and with a neighbouring defect"], "method": "Every value is calculated by DFT, and not measured, in our plane-wave PAW DFT code. Each is under its method's name: the screened hybrid HSE06; DD-r²SCAN, which is r²SCAN with a share of 1/ε∞ = 0.322 of unscreened exact exchange; the middle-range hybrid HISS; or plain r²SCAN, whose gap is too narrow. The cell has 190 sites, on r²SCAN's lattice, with one mean-value k-point and smooth cutoffs centred on 510 eV (HSE06 and HISS) and 540 eV (DD-r²SCAN and r²SCAN). Each charge's start came from a search of many sites, shapes and spins in r²SCAN and HSE06, on an earlier build. HSE06 relaxed those starts. To find two states that a downhill path joins, one charge's structure is then given the other charge and relaxed. Each method relaxed both states at those spins, and followed each along the line through the minima, with closed shells kept unpolarised. Lower electronic states were searched for at both minima's structures, and not at the other points. The points take a looser SCF tolerance than the default, which moved a test's energy by under 0.2 meV. Where the carrier leaves its orbital on the defect, the difference of the two curves is extended as a straight line. Levels have Kumagai and Oba's correction (Phys. Rev. B 89, 195205), and count from that method's own band edges. The ions beyond the cell are added, as a second vibration that a point charge displaces, to the relaxation energies, Huang–Rhys factors, light, barriers and cross-sections. Cross-sections follow Alkauskas, Yan and Van de Walle (Phys. Rev. B 90, 075202), on each method's anharmonic curves. All take HSE06's electron–phonon coupling with the bands within 26 meV of the edge, uncorrected for the cell's charge, and a point charge's Sommerfeld factor at HSE06's harmonic mean mass. That analysis is by our own code. There is no spin–orbit coupling, dispersion term, vibrational entropy or narrowing of the gap by vibrations.", "lab_check": {"result": "This kind missed most of the marks that were set before it was compared with measurements. Only its levels passed. The figures are HSE06's, mostly for Si, Ge and GaN, and no gate oxide or silicon nitride was checked.", "levels": "Passed in HSE06 and DD-r²SCAN, and missed in the other two. 55 of 57 were found, and missed by 0.13 eV on average (10% of the gap), and by up to 0.67. DD-r²SCAN's missed by 0.13, HISS's by 0.18 and r²SCAN's by 0.28. Differences within a host missed by 0.14 eV, which is 90% of their mean size, though those over 0.2 eV had the right sign in 93% of pairs. The only three in oxides (Ga₂O₃ and ZnO) were all about 0.4 eV too shallow (34 to 71% of their depth). HSE06's gaps of GaN and AlN are 8% too narrow, and the other hybrids' 5 to 16% too wide. Oxides' gaps may be further off.", "relaxation_energies": "Missed. 20 were too large by 0.17 eV on average (53% of the measured mean), as an offset and not a factor, and the other hybrids' were larger still. In GaN about 0.07 eV of that comes from how the measured ones are defined. Changes within a host were good to 28%, and those over 0.1 eV had the right sign in 96% of pairs. Ten phonon energies were 37% too low, largely as they leave out the ions beyond the cell.", "light": "Missed. All 16 energies were too low, by 0.45 eV on average (17%; DD-r²SCAN's missed by 12% and HISS's by 11%) and by up to 1.3 in ZnO, though changes over 0.2 eV within a host all had the right sign. Ten widths in GaN were within 11% on average, but their order was unreliable.", "cross_sections": "Missed badly. 30 of 44 got a value. The 16 that release under three times their relaxation energy were off by a median factor of 10, and by up to 10⁵. The other 14 were off by a median factor of about 6,000, and by up to 10¹⁰ or more, nearly all too low, as were all 7 at attractive centres.", "barriers": "Missed. The cross-sections' own had a value for only 11, which missed by 0.02 eV on average, or as much as their size. Of the 16 classical barriers on the curves, 8 were under 0.1 eV, and the rest were 0.12 to 2.3 eV. So a high barrier or a small cross-section here doesn't show that the real capture is slow."}, "known_error": "A random sample, of 69 levels of 25 defects, was repeated in HSE06 in a cell about twice as large, at one k-point. In gaps over 2 eV the levels moved by 0.3% of the gap on average, the relaxation energies by 1.5% of their mean and the barriers by 5% of theirs. In narrower gaps those were 1.3%, 7% and 27%, the last mostly in a few cases. Cross-sections typically moved under twofold, but at worst by over 10⁵ (in Ge). By the later, fuller set of those repeats, about one in nine distances between the minima, and one in seven Huang–Rhys factors, moved by 10% or more. Searching 26 crossings in all coordinates changed their barriers by about 20% of their mean, and lowered 5 by over 0.1 eV. In a small cell, VASP's HSE06 repeated 172 sums of the two relaxation energies to 0.3% of their mean in the wider gaps, and to 0.5% in the narrower. In one more it ended in another electronic state, and was 55% higher. A barrier that rests on an extended curve is rough. Searching 61 defects again, with three times the random moves, found a lower state at 7 of their 183 stable charges (4%).", "definitions": "Q is the mass-weighted distance along the straight line from the higher charge's minimum (x = 0) to the lower's (x = 1). A charge's relaxation energy is its energy at the other's structure above its own minimum. Its phonon energy is from the cell's curvature along Q about that minimum, and its Huang–Rhys factor counts the phonons in its relaxation. A barrier on the curves is the least classical energy at which the two states meet, with the carrier at its band's edge. Tunnelling or a crossing off the line can make a real activation energy far lower, and a repulsive centre's field adds to it. Marcus's is (released − λ)²/4λ, for the mean relaxation energy λ, where the two are within twofold. A capture is inverted if it releases more than the final charge's relaxation energy. Light's energies are vertical ones, between the level and that band's edge. They're given where they lie in the gap and both charges keep the carrier on the defect, and don't show that it glows. A width is at half height, for a Gaussian. It takes one vibration along the line for all those in the cell, and so is narrower than they would give wherever soft and stiff ones both take part. A cross-section is for direct capture by many phonons alone, into one final structure, and is the coefficient over √(3kT/m), with the density-of-states mass. It leaves out capture through excited or hydrogen-like states, other vibrations, Auger capture and light, so a real one can be far larger. The carrier is taken to be in its band, though many oxides trap holes by themselves. A host's atom between the sites, with an empty site beside it, has sometimes just swung aside by about 1 Å, with its bonds whole. A small v is a vacancy.", "notes_with_values_in_HSE06_unless_they_name_another_method": ["Some of these results are doubtful; see the notes after them."], "band_gap_eV": {"HSE06": 8.11, "DD-r²SCAN": 10.15, "HISS": 9.45, "r²SCAN": 7.15}, "level_above_valence_band_eV": {"HSE06": 4.35, "DD-r²SCAN": 5.3, "HISS": 4.95, "r²SCAN": 3.39}, "distance_between_the_minima_u½Å": {"HSE06": 1.72, "DD-r²SCAN": 1.66, "HISS": 1.64, "r²SCAN": 1.74}, "longest_move_of_an_atom_Å": {"HSE06": 0.23, "DD-r²SCAN": 0.23, "HISS": 0.22, "r²SCAN": 0.24}, "part_of_each_relaxation_energy_from_ions_beyond_the_cell_eV": 0.39, "states": [{"charge": 2, "net_spin_μB": 0, "structure_in_HSE06": "One Zr lies on a 6-fold site of Al, with 6 O at 2.02 to 2.07 Å. Those two atoms are 3.39 Å apart.", "relaxation_energy_eV": {"HSE06": 2.27, "DD-r²SCAN": 2.46, "HISS": 2.42, "r²SCAN": 2.17}, "phonon_energy_meV": {"HSE06": 75, "DD-r²SCAN": 81, "HISS": 81, "r²SCAN": 74}, "Huang_Rhys_factor": {"HSE06": 29.0, "DD-r²SCAN": 29.0, "HISS": 29.0, "r²SCAN": 28.0}}, {"charge": 1, "net_spin_μB": 1, "structure_in_HSE06": "One C lies 0.66 Å from a 6-fold site of Al, with 3 O at 1.39 Å. One Zr lies on a 6-fold site of Al, with 6 O at 2.00 to 2.10 Å. Those two atoms are 3.07 Å apart.", "relaxation_energy_eV": {"HSE06": 1.84, "DD-r²SCAN": 2.02, "HISS": 1.97, "r²SCAN": 1.82}, "phonon_energy_meV": {"HSE06": 70, "DD-r²SCAN": 77, "HISS": 76, "r²SCAN": 69}, "Huang_Rhys_factor": {"HSE06": 24.0, "DD-r²SCAN": 25.0, "HISS": 24.0, "r²SCAN": 24.0}}], "electron_capture": {"reaction": "C_Al–Zr_Al(+2) + e⁻ → C_Al–Zr_Al(+1)", "centre": "attractive", "energy_released_eV": {"HSE06": 3.77, "DD-r²SCAN": 4.85, "HISS": 4.5, "r²SCAN": 3.76}, "barrier_on_the_curves_eV": {"DD-r²SCAN": "not found, as the level stops moving"}, "Marcus's_barrier_eV": {"HSE06": 0.36, "DD-r²SCAN": 0.76, "HISS": 0.6, "r²SCAN": 0.39}, "emitted_light_eV": {"HSE06": 1.93, "DD-r²SCAN": 2.83, "HISS": 2.53, "r²SCAN": 1.94}, "its_width_at_0_K_eV": {"HSE06": 0.74, "DD-r²SCAN": 0.79, "HISS": 0.79, "r²SCAN": 0.73}, "absorbed_light_that_frees_the_carrier_eV": {"HSE06": 6.04, "DD-r²SCAN": 7.31, "HISS": 6.91, "r²SCAN": 5.93}, "doubts_on_the_cross_section": "An attractive centre often captures much faster through its hydrogen-like states.", "direct_multiphonon_cross_section_at_300_K_cm²": {"HSE06": 4.1e-19, "HISS": 3.2e-22, "r²SCAN": 2.9e-19}, "its_range_among_the_hybrids_in_decades": 3.1, "in_HSE06": {"coupling_eV_per_u½Å": 0.098, "coupling_taken_at": "C_Al–Zr_Al(+1)", "Sommerfeld_factor_at_300_K": 20.0, "coefficient_at_300_K_cm³_per_s": 7.8e-12, "cross_section_cm²": {"150 K": 5.7e-19, "450 K": 6.3e-19}, "its_activation_energy_near_300_K_eV": 0.01}}, "hole_capture": {"reaction": "C_Al–Zr_Al(+1) + h⁺ → C_Al–Zr_Al(+2)", "centre": "repulsive", "energy_released_eV": {"HSE06": 4.35, "DD-r²SCAN": 5.3, "HISS": 4.95, "r²SCAN": 3.39}, "Marcus's_barrier_eV": {"HSE06": 0.64, "DD-r²SCAN": 1.05, "HISS": 0.87, "r²SCAN": 0.24}, "emitted_light_eV": {"HSE06": 2.08, "DD-r²SCAN": 2.84, "HISS": 2.53, "r²SCAN": 1.22}, "its_width_at_0_K_eV": {"HSE06": 0.96, "DD-r²SCAN": 1.03, "HISS": 1.03, "r²SCAN": 0.9}, "absorbed_light_that_frees_the_carrier_eV": {"HSE06": 6.18, "DD-r²SCAN": 7.32, "HISS": 6.92, "r²SCAN": 5.21}, "direct_multiphonon_cross_section_at_300_K_cm²": {"HSE06": 2.9e-21, "DD-r²SCAN": 5.9e-24, "HISS": 1.7e-22, "r²SCAN": 1e-18}, "its_range_among_the_hybrids_in_decades": 2.7, "in_HSE06": {"coupling_eV_per_u½Å": 0.086, "coupling_taken_at": "C_Al–Zr_Al(+2)", "Sommerfeld_factor_at_300_K": 0.0013, "coefficient_at_300_K_cm³_per_s": 2.3e-14, "cross_section_cm²": {"150 K": 2.2e-22, "450 K": 2e-20}, "its_activation_energy_near_300_K_eV": 0.11}}, "agreement_between_methods": {"the_level_lies": {"in the gap's upper half": "HSE06, DD-r²SCAN and HISS", "in the gap's lower half": "r²SCAN"}, "the_lower_barrier_on_the_curves_is": {"the hole's": "HSE06, HISS and r²SCAN"}, "the_electron's_capture_is": {"inverted": "HSE06, DD-r²SCAN, HISS and r²SCAN"}, "the_hole's_capture_is": {"inverted": "HSE06, DD-r²SCAN, HISS and r²SCAN"}, "range_of_λ_among_the_hybrids_as_percent_of_its_mean": 9}, "atoms_in_HSE06": {"orbital_that_takes_the_carrier": "By Löwdin's projections at x = 0.5 and one k-point, which can make like atoms differ, it has 56% on C1 (mostly p), 9% on O1 (mostly p), 9% on O3 (mostly p) and 9% on O2 (mostly p), and 1% on the half of the atoms that is furthest from the defect.", "bonds_and_near_distances_that_change_most_Å_from_+2_to_+1": ["O2–Al1 2.272 → 2.145", "O1–Al3 2.272 → 2.145", "O3–Al2 2.272 → 2.145", "O3–Al5 2.334 → 2.213", "Al4–O2 2.334 → 2.213", "O1–Al6 2.334 → 2.214"], "columns": "atom | place at x = 0, in Å from the defect's middle | move to x = 1, in Å | moments at x = 0 and 1, in μB | Bader charges likewise", "nearest_atoms": ["C1 | 0.00 0.00 1.70 | 0.00 0.00 -0.23 | 0.00 0.54 | 2.39 1.64", "Zr1 | 0.00 0.00 -1.70 | 0.00 0.00 0.09 | 0.00 0.03 | 2.74 2.73", "O2 | -0.65 -1.11 1.71 | -0.09 -0.04 0.01 | 0.00 0.09 | -1.41 -1.43", "O3 | -0.64 1.12 1.71 | 0.01 0.09 0.01 | 0.00 0.09 | -1.41 -1.43", "O4 | 0.81 -1.46 -0.56 | 0.02 -0.04 -0.02 | 0.00 0.02 | -1.58 -1.57", "O5 | -1.67 0.03 -0.56 | -0.04 0.01 -0.02 | 0.00 0.02 | -1.58 -1.57", "O6 | 0.86 1.43 -0.56 | 0.02 0.03 -0.02 | 0.00 0.02 | -1.58 -1.57", "O7 | -0.99 1.48 -2.74 | 0.00 -0.01 0.01 | 0.00 0.00 | -1.63 -1.64", "O8 | -0.78 -1.60 -2.74 | 0.01 0.01 0.01 | 0.00 0.00 | -1.63 -1.64", "O9 | 1.78 0.12 -2.74 | -0.01 0.01 0.01 | 0.00 0.00 | -1.63 -1.64", "Al1 | -2.46 -1.37 3.05 | 0.04 0.01 -0.02 | 0.00 0.01 | 2.58 2.58", "Al2 | 0.04 2.82 3.05 | -0.01 -0.05 -0.02 | 0.00 0.01 | 2.58 2.58", "Al3 | 2.42 -1.45 3.05 | -0.04 0.03 -0.02 | 0.00 0.01 | 2.58 2.58", "Al4 | -2.47 -1.33 0.26 | 0.04 0.00 0.04 | 0.00 0.01 | 2.59 2.59", "Al5 | 0.08 2.80 0.26 | -0.02 -0.04 0.04 | 0.00 0.01 | 2.59 2.59", "Al6 | 2.38 -1.47 0.26 | -0.02 0.04 0.04 | 0.00 0.01 | 2.59 2.59"]}, "curves_in_HSE06": {"columns": "x | Q in u½Å | the cell's energy in eV above its own minimum, of C_Al–Zr_Al(+2) | of C_Al–Zr_Al(+1). Brackets mark a point that the curve leaves out, as one charge's electrons are changing their state there or before it, and a dash one that wasn't obtained.", "points": ["-1.16 | -1.99 | 2.591 | 5.039", "-0.84 | -1.45 | 1.394 | 3.847", "-0.55 | -0.95 | 0.598 | 2.906", "-0.27 | -0.46 | 0.141 | 2.117", "0.00 | 0.00 | 0.000 | 1.443", "0.25 | 0.43 | 0.124 | 0.875", "0.50 | 0.86 | 0.491 | 0.413", "1.00 | 1.72 | 1.875 | 0.000", "1.58 | 2.72 | 4.241 | 0.597", "1.89 | 3.25 | 5.671 | 1.385", "2.23 | 3.84 | (7.290) | 2.566"]}, "host_crystal": {"primitive_cell_Å": ["-4.7596 0.0000 0.0000", "2.3798 -4.1219 0.0000", "-2.3798 1.3740 4.3321"], "supercell_matrix": [[-2, -3, -1], [0, 2, -1], [3, 0, -1]], "nearest_image_Å": 12.7, "means_over_directions_in_r²SCAN": {"optical_permittivity": 3.1, "static_permittivity": 10.1, "mean_longitudinal_optical_phonon_meV": 108}, "masses_of_one_band_and_valley_in_HSE06": {"electron": {"density_of_states": 0.38, "harmonic_mean": 0.38}, "hole": {"density_of_states": 2.1, "harmonic_mean": 0.9}}}, "notes_on_the_results": {"notes_with_values_in_HSE06_unless_they_name_another_method": ["C_Al–Zr_Al(+1) is never the lowest charge (a negative U), by at least 0.14 eV: +2 and 0 are equal at 4.21 eV from the valence band's edge.", "In DD-r²SCAN the level stops moving along the line before it reaches the conduction band. An excited state, which an extended curve may follow, or other motions could still take it there, so this doesn't show that electrons are captured slowly."]}, "run_times": ["HSE06 relaxation and search for lower electronic states in our DFT code, 3 runs (190 atoms): 18 to 26 s each on one H100.", "HSE06 in our DFT code: both charges' relaxations, the points of both curves, and the searches for lower electronic states (190 atoms): 177 s on one H100.", "HSE06 relaxation of the perfect supercell, and band edges in the primitive cell, in our DFT code (190 atoms): 22 s on one H200.", "HSE06 electron–phonon couplings with the band edges in our DFT code (190 atoms): 121 s on one H100.", "DD-r²SCAN in our DFT code: both charges' relaxations, the points of both curves, and the searches for lower electronic states (190 atoms): 194 s on one H100.", "DD-r²SCAN relaxation of the perfect supercell, and band edges in the primitive cell, in our DFT code (190 atoms): 14 s on one H200.", "HISS in our DFT code: both charges' relaxations, the points of both curves, and the searches for lower electronic states (190 atoms): 193 s on one H100.", "HISS relaxation of the perfect supercell, and band edges in the primitive cell, in our DFT code (190 atoms): 28 s on one H200.", "r²SCAN in our DFT code: both charges' relaxations, the points of both curves, and the searches for lower electronic states (190 atoms): 704 s on 32 vCPUs (AMD EPYC 9755).", "r²SCAN relaxation of the perfect supercell, and band edges in the primitive cell, in our DFT code (190 atoms): 12 s on 32 vCPUs (AMD EPYC)."]}